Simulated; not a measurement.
{"formula": "Pb2MnInBr8", "space_group": "P2/m", "property": "magnetic ground state among collinear orders", "method": {"name": "r²SCAN+U+rVV10 (U = 1.7 eV on Mn)", "program": "dft", "known_error": "On oxides and halides with a U in our tests, it told rightly whether a magnet has a net moment or is an antiferromagnet in 158 of 184, missed measured ordered moments by 0.3 μB on average, and gave an order to 10 of 11 that really have none. Its competing phases and elements may have used any of our builds. Put on one zero, their energies agreed within 0.13 meV per atom in nine of ten, but about one magnetic run in fifty ended in another state."}, "notes": ["The moments are spins alone, and a site's is that within a sphere whose radius is about 0.4 of its atom's shortest bond.", "A label such as Br2 counts that element's sites, in the structure's order.", "The values with spin–orbit coupling rest on a further run, with no atom moved and the spins started along c. All the others leave it out."], "caution": "Some of these results are doubtful; see the notes after them.", "structure": {"cell": {"a": 6.583, "b": 8.405, "c": 7.005, "beta": 90.5}, "sites": [["Pb", "2i", 0, 0.2421, 0], ["Mn", "1g", 0.5, 0, 0.5], ["In", "1h", 0.5, 0.5, 0.5], ["Br", "2m", 0.279, 0, 0.8234], ["Br", "2n", 0.2596, 0.5, 0.8363], ["Br", "4o", 0.2632, 0.2349, 0.3572]], "relaxed_in": "r²SCAN+U+rVV10 (U = 1.7 eV on Mn)", "starting_structure": "a calculated one from the Alexandria database"}, "values": {"magnetic_order": "antiferromagnetic", "kind_of_order_is_decided_in_this_method": true, "net_moment_μB_per_formula_unit": 0.0, "site_moments_μB": {"Mn": [4.56, -4.56], "In": [0.24, -0.24], "Br2": [0.04, -0.04], "Br3": [0.03, -0.03]}, "with_spin_orbit": {"sizes_of_spin_moments_μB": {"Mn": 4.55, "In": 0.23}}, "without_it_on_the_same_k_points": {"sizes_of_spin_moments_μB": {"Mn": 4.55, "In": 0.25}}, "list_of_orders": [{"order": "the ground state's order (spins opposed in all of the Mn–Mn pairs at 6.58 Å, all at 7.01 Å and none at 8.40 Å)", "energy_meV_per_magnetic_atom": -7.4}, {"order": "spins opposed in none of the Mn–Mn pairs at 6.58 Å, all at 7.01 Å and none at 8.40 Å", "energy_meV_per_magnetic_atom": -1.4}, {"order": "spins opposed in all of the Mn–Mn pairs at 6.58 Å, none at 7.01 Å and none at 8.40 Å", "energy_meV_per_magnetic_atom": -1.0}, {"order": "parallel spins", "energy_meV_per_magnetic_atom": 0}]}, "ground_state": {"method": "r²SCAN+U+rVV10", "program": "dft", "energy_above_hull_meV_per_atom": 96}, "notes_on_the_results": {"notes": ["By their coarse meshes of k-points, the list's energies can be several meV off.", "Spins are opposed in all of the Mn–Mn pairs at 6.58 Å and in all at 7.01 Å. The spins form alternating (1 0 −1) layers, 4.8 Å apart. With its spins parallel, the net moment is 4.44 μB per formula unit, which counts the spin outside the spheres too.", "This is the lowest state found from nine collinear starts. The list's distances and energies, per Mn, are from rougher runs with fewer k-points, on the structure relaxed from parallel spins. With the full k-points, and relaxed only where that promised a gain, this state lies 8.2 meV per Mn below parallel spins. Relaxing this order promised next to no gain, so its structure is the one to which the parallel start relaxed. The list leaves out further states, from +1.9 up.", "The electrons with a U may settle in several states, and this is the lowest that a search found in this cell.", "The crystal comes out as a metal with its U, which suits insulators: a U favours moments, and an order of charges or orbitals that would open a gap can be missed."]}}